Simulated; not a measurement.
{"formula": "Zr4IrN2", "space_group": "Cmcm", "property": "Mössbauer parameters", "of": {"nucleus": "193Ir"}, "method": {"name": "r²SCAN", "program": "dft", "known_error": "These runs use's own PAW data, which differ from the ground state's."}, "notes": ["Spin–orbit coupling is left out, which can move the gradients at and beside Ir. In our tests it moved some heavy elements' by next to nothing, and Bi's in Bi₂Se₃ by over half."], "structure": {"cell": {"a": 3.323, "b": 11.144, "c": 11.808}, "sites": [["Zr", "4a", 0, 0, 0], ["Zr", "4c", 0, 0.4259, 0.25], ["Zr", "8f", 0, 0.2673, 0.6075], ["Ir", "4c", 0, 0.1099, 0.25], ["N", "8f", 0, 0.3676, 0.059]], "relaxed_in": "r²SCAN", "starting_structure": "a calculated one from the Alexandria database"}, "values": {"sites": {"Ir": {"isomer_shift_mm_per_s": 2.38, "quadrupole_splitting_mm_per_s": 5.67, "Vzz_1e21_V_per_m2": 35.1, "asymmetry": 0.54, "Vzz_axis": "along a"}}}, "ground_state": {"method": "r²SCAN", "program": "dft", "energy_above_hull_meV_per_atom": 22, "magnetic_order": "none"}, "notes_on_the_results": {"notes": ["The parameters are for atoms at rest. Velocities are for the γ ray of 73 keV. The splitting has the sign of eQVzz, for the ground level's tabulated quadrupole moment Q of +751 mb (Stone, IAEA, INDC(NDS)-0833, 2021).", "By Löwdin's projections in the DFT code, Ir's d orbitals hold 7.94 electrons, and dxy + dx²−y² − (dxz + dyz)/2 − dz² is 0.00, with z along the axis of Vzz. These counts move charge from anions to cations, so they compare only between sites with like neighbours, and to about 0.03 electron. A positive imbalance makes Vzz more positive, but uneven p orbitals, which aren't counted, often outweigh it.", "The isomer shift is against Ir metal, from the density at the nucleus by a straight line that is fitted to the measured shifts of 7 sites. So few sites make the known error itself unsure, and five of them are complex ions, which we calculated in salts of our own choice."]}, "run_times": {"this_property": ["r²SCAN single point with electric field gradients (14 atoms, 882 k-points): 86 s on 4 vCPUs (Intel Xeon).", "r²SCAN single point with electric field gradients on a coarser k-mesh as a check (14 atoms, 450 k-points): 32 s on 4 vCPUs (Intel Xeon).", "r²SCAN single point (14 atoms, 450 k-points): 17 s on 16 vCPUs (AMD EPYC).", "Together these used 12 vCPU-minutes."]}}